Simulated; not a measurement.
{"subject": "Segregation of Ta in place of Ir to the Σ3 (111)[1-10] symmetric tilt boundary of IrAl (CsCl type)", "series": ["Guests in place of Ir at the Σ3 (111)[1-10] symmetric tilt boundary of IrAl (CsCl type), in which the guest changes", "Ta in place of Ir at the grain boundaries of IrAl (CsCl type), in which the boundary changes"], "method": "Plane-wave PAW r²SCAN, at a cutoff of 570 eV, with no spin–orbit coupling, zero-point energy or entropy. The periodic cell has 128 sites and one guest for every 0.62 nm² of the boundary, 8.5 Å from its images. Its size is fixed, and its second boundary, whose atoms are held, is 14.5 Å away. The learned potential PET-MAD proposed forms at the boundary from 24 starts. r²SCAN relaxed 2 of those forms, mostly the likeliest to be lowest. The perfect crystal, in a cell of 128 sites, was searched likewise. Throughout, the perfect crystal included, the guest replaces one Ir atom. It may prefer another sort of site, which isn't compared here. A guest beside a vacancy wasn't tried, and a large one may lie lower there. Relaxations ran to 0.015 eV/Å, looser than the program's default, on 6 k-points with a Gaussian smearing of 0.25 eV. Each energy is a single point on 32 k-points, at a smearing of 0.15 eV, with a search for lower electronic states, extrapolated to no smearing. In those the program solves a few k-points and interpolates to the rest, which isn't its default, and the search's trials take a coarser mesh. The other cells' meshes are about as dense. The other methods are such single points on r²SCAN's lowest structures, scaled to their own volume of IrAl: PBEsol (330 eV, lengths × 0.9984) and RPBE (330 eV, lengths × 1.0128). Neighbours are an element's atoms up to 1.25 times as far as its nearest. A segregation energy is a form's energy less that of the guest's lowest form in the perfect crystal, so a negative one means that the boundary binds it. Whether the guest would dissolve or precipitate isn't tested.", "known_errors": "In our tests on 6 cases in conducting compounds, twice the area moved the lowest segregation energy by 0.03 eV on average (3% of the mean size, and at most 0.05 eV), and the change in the work of separation by 0.02 eV on average (2% of the mean size, and at most 0.03 eV). Harder searches on other potentials found a form over 0.05 eV lower, in the bulk or at the boundary, in 1 of 20 random cases, and on the faces in 1 of 20. The wider cells were of NiAl, RuAl and TiN, the searches were in those, ZrN and TaN, and neither had a silicide or an antisite. Perfect IrAl is barely stable against vacancies, and in r²SCAN slightly unstable. ", "lab_check": "Too few measurements could be compared to pass or fail our segregation energies in conducting compounds. Against the only one, a loosely measured free energy in NiAl, r²SCAN bound the guest too strongly, by 438% of the measured size.", "clean_boundary": {"method": "r²SCAN", "crystal": "CsCl type", "sigma": 3, "disorientation_deg": 60.0, "energy_J_m2": 1.556, "excess_volume_A": 0.63, "work_of_separation_J_m2": 3.53, "roomiest_hole_radius_A": 2.11, "roomiest_hole_radius_in_the_bulk_A": 1.67, "repeat_in_coincidence_cells": 1, "found_by": "A search of 949 trials on interatomic potentials, ranked by the learned PET-MAD, varied the grains' slide, the boundary's number of atoms and its repeat, at the crystal's composition. r²SCAN relaxed the lowest candidates, and this is the lowest of those that ended soundly, or the simplest that ties with it."}, "in_the_perfect_crystal": [{"form": "in place of Ir", "r²SCAN": {"site_without_the_guest": {"neighbours": "8 Al at a mean 2.59 Å and 6 Ir at a mean 2.99 Å", "Voronoi_volume_A3": 13.4}, "guest_to_neighbours_A": {"Al": [2.64, 2.64, 2.64, 2.64, 2.65, 2.65, 2.65, 2.65], "Ir": [3.0, 3.0, 3.0, 3.0, 3.0, 3.0]}, "guest_Voronoi_volume_A3": 14.1, "largest_move_of_the_host_A": 0.05, "guest_Bader_charge_e": -0.46, "guest_Hirshfeld_moment_muB": 1.23}, "PBEsol": {"guest_Hirshfeld_moment_muB": 0.0}, "RPBE": {"guest_Hirshfeld_moment_muB": 0.69}}], "at_the_boundary": [{"form": "in place of Ir, 3.0 Å from the plane (the tightest site)", "such_places_per_nm2": 12.88, "r²SCAN": {"site_without_the_guest": {"neighbours": "8 Al at a mean 2.65 Å and 6 Ir at a mean 2.97 Å", "Voronoi_volume_A3": 13.9}, "guest_off_that_site_A": 0.42, "guest_to_neighbours_A": {"Ir": [2.65, 2.65, 2.65, 3.19, 3.2, 3.2], "Al": [2.68, 2.68, 2.68, 2.8, 2.8, 2.8, 2.83, 2.9]}, "guest_Voronoi_volume_A3": 14.8, "largest_move_of_the_host_A": 0.28, "guest_Bader_charge_e": 0.98, "guest_Hirshfeld_moment_muB": 0.0, "segregation_energy_eV": -1.31}, "PBEsol": {"guest_Hirshfeld_moment_muB": 0.0}, "RPBE": {"guest_Hirshfeld_moment_muB": 0.0}}, {"form": "in place of Ir, 1.3 Å from the plane (the roomiest site)", "such_places_per_nm2": 12.88, "r²SCAN": {"site_without_the_guest": {"neighbours": "7 Al at a mean 2.62 Å and 4 Ir at a mean 2.87 Å", "Voronoi_volume_A3": 14.3}, "guest_to_neighbours_A": {"Ir": [2.48, 2.75, 2.75, 2.76], "Al": [2.64, 2.72, 2.72, 2.72, 2.99, 2.99, 2.99]}, "guest_Voronoi_volume_A3": 15.7, "largest_move_of_the_host_A": 0.21, "guest_Bader_charge_e": 0.87, "guest_Hirshfeld_moment_muB": 0.0, "segregation_energy_eV": -0.78}}], "lowest_form": {"segregation_energy_eV": {"r²SCAN": -1.31, "PBEsol": -1.27, "RPBE": -1.29}, "agreement": "The methods agree on the sign. In r²SCAN, PBEsol and RPBE the boundary binds the guest. They span 0.04 eV, or 3% of the largest."}, "cohesion": {"method": "The cell is parted at the weakest cut that was found for the clean boundary (others may be as weak) by 13 Å of vacuum, with a dipole correction, and relaxed. The change in the work of separation is the guest's energy on the faces less that in its lowest form at the boundary (Rice and Wang's measure), so a positive one strengthens it and a negative one embrittles it. This is ideal brittle parting, with no plasticity, and it matters only as far as the guest gathers there. r²SCAN relaxed 1 of the potential's forms on the faces.", "lab_check": "Too few measurements could be compared to pass or fail our changes to cohesion in conducting compounds. r²SCAN had the right sign for 0 of 2 guests that mechanical tests find to strengthen NiAl's boundaries, or for 2 of 2 with the guest left where the cut finds it. No other compound was checked.", "doubts": ["Some of these results are doubtful; see the notes after them."], "with_the_guest_in_its_lowest_form_on_or_just_under_either_face": {"form": "in place of Ir, 1.1 Å beneath the outermost plane of a face that ends in Ir", "r²SCAN": {"site_without_the_guest": {"neighbours": "7 Al at a mean 2.59 Å and 6 Ir at a mean 2.94 Å", "Voronoi_volume_A3": 14.7}, "guest_off_that_site_A": 0.43, "guest_to_neighbours_A": {"Ir": [2.51, 2.51, 2.51], "Al": [2.71, 2.72, 2.72, 2.83, 2.83, 2.83, 2.92]}, "guest_Voronoi_volume_A3": 15.9, "largest_move_of_the_host_A": 0.24, "guest_Bader_charge_e": 1.3, "guest_Hirshfeld_moment_muB": 0.0, "change_in_work_function_eV": -0.04, "segregation_energy_eV": -2.89}, "PBEsol": {"guest_Hirshfeld_moment_muB": 0.0}, "RPBE": {"guest_Hirshfeld_moment_muB": 0.0}, "change_in_work_of_separation_eV_per_guest": {"r²SCAN": -1.57, "PBEsol": -1.6, "RPBE": -1.47}, "at_this_coverage": {"r²SCAN": {"J_m2": -0.41, "percent_of_the_clean_work": -11.5}}, "agreement": "The methods agree on the sign. In r²SCAN, PBEsol and RPBE it lowers the work of separation of the boundary. They span 0.13 eV, or 8% of the largest."}, "with_the_guest_left_where_that_cut_finds_it": "the same form", "notes_on_the_results": {"doubts": ["So its faces are metastable, and the value of a guest that disturbs them is unsure by up to about 0.3 eV."]}}, "structure": {"about": "The lowest form at the boundary, relaxed in r²SCAN, in Å, from the guest outwards. The boundary is normal to z.", "cell": [[8.467, 0.0, 0.0], [4.234, 7.333, 0.0], [0.0, 0.0, 28.918]], "atoms": "Ta 0.00 0.00 0.00; Ir -2.05 1.18 1.19; Ir 0.00 -2.37 1.19; Ir 2.05 1.19 1.19; Al -2.25 -1.30 0.64; Al 2.25 -1.30 0.64; Al 0.00 2.60 0.64; Al -2.15 1.24 -1.30; Al 0.00 -2.48 -1.30; Al 2.15 1.24 -1.29; Al 0.01 0.01 2.83; Al 0.00 0.00 -2.90; Ir -2.09 -1.21 -2.09; Ir 2.10 -1.21 -2.09; Ir 0.00 2.42 -2.09; Ir 4.24 0.01 -0.41; Ir 2.13 3.66 -0.41; Ir 0.01 -2.44 3.84; Ir 0.00 -2.44 -3.84; Ir -2.11 1.22 -3.84; Ir 2.12 1.22 -3.84; Ir -2.11 1.23 3.84; Ir 2.13 1.23 3.84; Al 4.24 2.45 0.56; Al 4.24 0.06 2.63; Al 2.17 3.64 2.63; Al -4.23 -2.44 -1.23; Ir -4.23 -2.44 1.31; Al -2.11 -1.22 4.53; Al 2.13 -1.22 4.53; Al 0.01 2.45 4.53; Al -2.13 -3.66 -2.95; Al -4.23 -0.02 -2.95; Al -2.12 -1.22 -4.68; Al 2.12 -1.22 -4.68; Al 0.00 2.45 -4.68; Ir 4.23 2.45 -2.13; Ir 0.00 0.00 -5.52; Ir 0.01 0.01 5.53; Ir -4.23 -2.44 -3.82; Ir -4.23 -2.44 3.87; Al 4.24 2.45 4.50; Al 4.23 2.45 -4.70; Al 0.01 -2.44 6.34; Al -2.11 1.23 6.34; Al 2.13 1.23 6.34; Al 0.00 -2.44 -6.42; Al -2.11 1.22 -6.42; Al 2.12 1.22 -6.42; Ir -2.11 -3.66 5.53; Ir -4.23 0.01 5.53; Ir 2.12 -3.67 -5.53; Ir -2.12 -3.67 -5.53; Ir 4.23 0.00 -5.53; Ir 6.34 3.66 -0.41; Ir -2.11 -1.21 7.22; Ir 2.12 -1.21 7.22; Ir 0.01 2.45 7.22; Ir 2.12 -1.22 -7.24; Ir -2.12 -1.22 -7.24; Ir 0.00 2.45 -7.24; Al 6.31 3.64 2.63; Al -6.34 -3.66 -2.95; Al -4.23 -2.44 6.36; Al 0.01 0.01 8.06; Al -4.23 -2.44 -6.42; Al 0.00 0.00 -8.12; Ir 4.24 2.45 7.22; Ir 4.23 2.45 -7.25; Al -2.11 -3.66 8.05; Al -4.23 0.01 8.05; Al 2.12 -3.66 -8.12; Al -2.12 -3.66 -8.12; Al 4.23 0.00 -8.12; Ir -6.34 -3.66 5.53; Ir 0.01 -2.44 8.94; Ir -2.11 1.23 8.94; Ir 2.12 1.23 8.94; Ir 0.00 -2.44 -8.94; Ir 2.12 1.22 -8.94; Ir -2.12 1.22 -8.94; Al -2.11 -1.22 9.79; Al 2.12 -1.22 9.79; Al 0.01 2.45 9.79; Ir -4.23 -2.44 8.94; Ir -4.23 -2.44 -8.94; Al -2.12 -1.22 -9.95; Al 2.12 -1.22 -9.95; Al 0.00 2.45 -9.95; Ir 0.00 0.00 -10.62; Ir 0.00 0.01 10.64; Al -6.35 -3.66 8.05; Al 4.24 2.45 9.79; Al 4.23 2.45 -9.95; Ir -2.12 -3.66 -10.62; Ir 2.12 -3.66 -10.62; Ir 4.23 0.00 -10.62; Ir -2.11 -3.66 10.64; Ir -4.23 0.01 10.64; Al 0.00 -2.44 11.53; Al -2.11 1.23 11.53; Al 2.12 1.23 11.53; Al 0.00 -2.44 -11.91; Al -2.12 1.22 -11.91; Al 2.12 1.22 -11.91; Al -4.23 -2.44 11.53; Ir -2.11 -1.22 12.36; Ir 2.12 -1.22 12.36; Ir 0.00 2.45 12.36; Al -4.23 -2.44 -11.91; Ir -6.35 -3.66 10.64; Ir 0.00 0.00 -13.19; Al 0.00 0.00 13.23; Ir 4.24 2.45 12.36; Ir -2.12 -3.66 -13.19; Ir 2.12 -3.66 -13.19; Ir 4.23 0.00 -13.19; Al -2.11 -3.66 13.23; Al 4.24 0.00 13.23; Al -2.12 -1.22 -13.86; Al 2.12 -1.22 -13.86; Al 0.00 2.45 -13.86; Ir 0.00 -2.44 14.05; Ir -2.12 1.22 14.05; Ir 2.12 1.23 14.05; Al 4.23 2.45 -13.86; Ir -4.23 -2.44 14.05; Al -6.35 -3.66 13.23"}, "run_times": ["relaxations with the learned potential PET-MAD, which propose the guest's sites, 3 runs (128 atoms): 46 to 93 s each on 16 vCPUs (AMD EPYC, Intel Xeon).", "r²SCAN relaxation, 7 runs (128 atoms): 139 to 968 s each on 8 vCPUs (AMD EPYC, AMD EPYC 9755, Intel Xeon).", "r²SCAN single point, with a search for lower electronic states, in the DFT code, 2 runs (128 atoms): 34 to 38 s each on one H200.", "r²SCAN single point, with a search for lower electronic states, in the DFT code, 5 runs (128 atoms): 392 to 1,525 s each on 16 vCPUs (AMD EPYC, Intel Xeon).", "PBEsol stresses of the perfect crystal, for its lattice, in the DFT code (2 atoms): 8 s on 16 vCPUs (AMD EPYC).", "PBEsol single point, with a search for lower electronic states, in the DFT code (128 atoms): 338 s on 16 vCPUs (AMD EPYC).", "PBEsol single point, with a search for lower electronic states, in the DFT code, 2 runs (128 atoms): 16 to 23 s each on one H200.", "RPBE stresses of the perfect crystal, for its lattice, in the DFT code (2 atoms): 8 s on 16 vCPUs (AMD EPYC).", "RPBE single point, with a search for lower electronic states, in the DFT code (128 atoms): 309 s on 16 vCPUs (AMD EPYC).", "RPBE single point, with a search for lower electronic states, in the DFT code, 2 runs (128 atoms): 22 to 29 s each on one H200.", "PBEsol single point, with a search for lower electronic states, in the DFT code, 3 runs (128 atoms): 18 to 24 s each on one H100.", "RPBE single point, with a search for lower electronic states, in the DFT code, 3 runs (128 atoms): 17 to 27 s each on one H100.", "r²SCAN relaxation, 3 runs (128 atoms): 13 to 16 s each on one H100.", "r²SCAN single point, with a search for lower electronic states, in the DFT code (128 atoms): 57 s on one H100."]}